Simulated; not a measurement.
{"formula": "CuMnO2F2", "space_group": "Cmmm", "property": "one free layer's structure and bands, and the energy to peel it off the crystal", "method": {"name": "r²SCAN+U+rVV10 (U = 1.7 eV on Mn)", "program": "dft", "known_error": "Layers with moments or a Hubbard U are all but untested against measurement, and in our tests of r²SCAN+rVV10 on others its exfoliation energies lay within the wide scatter of measurements for three crystals and 35% under the one measurement for a fourth, and of gapless layers only graphene has been compared, whose work function it put 0.3 eV too low."}, "notes": ["The layer's gap and levels depend on the Hubbard U, and on the program: in our tests on three such layers, two programs' gaps differed by 0.03 to 0.5 eV.", "The layer's values leave out spin–orbit coupling.", "The free layer keeps the order of spins that it has within the crystal, though the crystal as a whole is antiferromagnetic, and no other was tried.", "The layer was relaxed with about 14 Å of vacuum between its images, keeping its symmetry, and wasn't tested for distortions or unstable vibrations. Its cell is converged to about 0.3% by its stress, with any steps made between relaxations in fixed cells.", "The space group and the ground state are the bulk crystal's, as are the sizes of the errors in the later notes, though their warnings about the method hold for the layer too.", "The remaining notes are on the crystal's structure and ground state.", "r²SCAN binds monovalent Cu in oxides too weakly against divalent Cu and the metal, by about 0.1 eV for each Cu atom in our test against measurement. So it makes Cu₂O unstable against CuO and Cu, though the real one is stable.", "r²SCAN+U+rVV10 can choose the wrong magnetic order, or give one to a crystal that really has none."], "caution": "Some of these results are doubtful; see the notes after them.", "values": {"exfoliation_energy_meV_per_Å2": 28.8, "exfoliation_energy_meV_per_atom": 85, "layer_band_gap_eV": 0.0, "layer_states_at_fermi_level_per_eV_per_atom": 0.2, "layer_band_overlap_eV": 0.66, "layer_gap_of_one_spin_eV": 0.63, "layer_work_function_eV": 6.91, "layer_magnetic_order": "ferromagnetic", "layer_net_moment_μB_per_formula_unit": 4.0, "layer_thickness_between_outermost_nuclei_Å": 2.52, "layer_strain_when_freed_percent": {"least": -0.5, "greatest": 0.2}, "layer_spacing_in_the_crystal_Å": 3.79, "shortest_contact_between_layers_Å": 2.5}, "structure": {"free_layer": {"layer_group_in_its_standard_setting": "pmmm", "cell": {"a": 2.911, "b": 6.042, "gamma": 90.0}, "columns": ["element", "x", "y", "height_Å", "moment_within_its_sphere_μB"], "atoms": [["Cu", 0.0, 0.0, 0.0, -0.31], ["Mn", 0.5, 0.5, 0.0, -3.12], ["O", 0.5, 0.1914, 0.0, -0.01], ["O", 0.5, 0.8086, 0.0, -0.01], ["F", 0.0, 0.5, -1.262, -0.02], ["F", 0.0, 0.5, 1.262, -0.02]], "relaxed_in": "r²SCAN+U+rVV10 (U = 1.7 eV on Mn)"}, "bulk_crystal": {"cell": {"a": 6.028, "b": 7.577, "c": 2.925}, "sites": [["Cu", "2a", 0, 0, 0], ["Mn", "2c", 0.5, 0, 0.5], ["O", "4h", 0.1918, 0, 0.5], ["F", "4i", 0, 0.3305, 0]], "relaxed_in": "r²SCAN+U+rVV10 (U = 1.7 eV on Mn)", "starting_structure": "a calculated one, made by putting other elements into a structure from the Materials Project or the Crystallography Open Database and relaxing it with the learned potential PET-OMat"}}, "ground_state": {"method": "r²SCAN+U+rVV10", "program": "dft", "energy_above_hull_meV_per_atom": 111, "magnetic_order": "antiferromagnetic", "kind_of_order_is_decided_in_this_method": false}, "notes_on_the_results": {"notes": ["The layer's bands overlap only slightly, and the method makes gaps too narrow, so the real layer may have one.", "The layer is a half-metal, whose Fermi level lies in the gap of one spin.", "Its electrons with a Hubbard U keep the orbitals that they fill in the crystal.", "The shortest contact between the crystal's layers is Cu–F, which may be partly a chemical bond, unlike those in the van der Waals crystals of our tests.", "The longer bonds between the layers would make the crystal count as three-dimensional if all were about 0.1 Å shorter, so calling it layered says little about how firmly the layers hold.", "The remaining notes are on the crystal's structure and ground state.", "The magnetic order is undecided, since the lowest states are too close to rank with confidence.", "The crystal comes out as a metal with its U, which suits insulators: a U favours moments, and an order of charges or orbitals that would open a gap can be missed."]}, "run_times": {"this_property": ["r²SCAN+U+rVV10 single point, 8 runs (12 atoms, 1,539 k-points, spin-polarised): 18 s to 3.3 min each on 16 vCPUs (AMD EPYC), summing to 11 min.", "r²SCAN+U+rVV10 single point, 2 runs (6 atoms, 171 k-points, spin-polarised, cell with vacuum): 93 s to 2.1 min each on 4 vCPUs (AMD EPYC).", "r²SCAN+U+rVV10 relaxation in a fixed cell, 4 runs (6 atoms, 171 k-points, spin-polarised, cell with vacuum): from 32 s (5 steps) to 35 s (4 steps) on 16 vCPUs (AMD EPYC), summing to 2.2 min.", "r²SCAN+U+rVV10 single point with band energies, 4 runs (6 atoms, 171 k-points, spin-polarised, cell with vacuum): from 32 s (bands at 31 k-points) to 51 s (bands at 174 k-points) on 16 vCPUs (AMD EPYC), summing to 2.7 min.", "Together these used 4.6 vCPU-hours."]}}